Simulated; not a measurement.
{"series": "Permittivity and gap: anatase TiO₂ with n times 1 Pb for Ti and 2 Ta for Ti, in the lowest arrangement found, stress-free", "what_changes": "the share", "about": "These values are gathered from the members' own records, and the series may have further members that aren't given here. A pair of members is compared in the methods that have both. The methods disagree on it if two put it in opposite orders, each by more than any stated margin, and it's otherwise too close to tell if one is within that margin. Signs are counted likewise. A percentage is null where the mean size is within the margin. Agreement between methods doesn't show that they're right.", "quantities": [{"quantity": "1000 over the mean static permittivity", "methods_and_checks": [{"for": ["n = 0"], "about": "DFT in VASP at 0 K, in small ordered cells, from structures that the learned potential PET-MAD proposed. Each functional has its own relaxations. A ferroelectric cell's permittivity is that of one frozen domain. So a dopant or strain that makes it more polar can lower it here, and yet raise it at room temperature, by bringing the Curie point nearer. No such permittivity has a check against measurements. Of the checks against measurements that bear on such cells, r²SCAN+rVV10 passed 1 and missed 2, as the members' records say."}, {"for": ["n = 1 in 16 formula units, Ti₁₃PbTa₂O₃₂", "n = 1 in 8 formula units, Ti₅PbTa₂O₁₆"], "about": "DFT in VASP at 0 K, in small ordered cells, from structures that the learned potential PET-MAD proposed. Each functional has its own relaxations. A ferroelectric cell's permittivity is that of one frozen domain. So a dopant or strain that makes it more polar can lower it here, and yet raise it at room temperature, by bringing the Curie point nearer. No such permittivity has a check against measurements. Of the checks against measurements that bear on such cells, r²SCAN+rVV10 passed 1 and missed 3, as the members' records say. It missed the check of changes with doping and alloying. A doped cell is one arrangement in one shape of cell, either of which can decide the sign of a change."}], "members": [{"member": "n = 0", "r²SCAN+rVV10": 21.0, "PBEsol": 19.3, "LDA": 22.4}, {"member": "n = 1 in 16 formula units, Ti₁₃PbTa₂O₃₂", "note": "By formal charges, its ions' shifts give a polarisation in µC/cm² of 3.7 in r²SCAN+rVV10, 3.7 in PBEsol and 3.5 in the LDA. Its own record lists a doubt.", "r²SCAN+rVV10": 27.6, "PBEsol": 25.6, "LDA": 28.4}, {"member": "n = 1 in 8 formula units, Ti₅PbTa₂O₁₆", "note": "By formal charges, its ions' shifts give a polarisation in µC/cm² of 3.4 in r²SCAN+rVV10, 4.8 in PBEsol and 11.1 in the LDA. The anatase cell ends in another form in the LDA than in r²SCAN+rVV10 and PBEsol, so their values are for different structures, in which some distances differ by about 0.9 Å or more, even at one volume. Its own record lists a doubt.", "r²SCAN+rVV10": 28.7, "PBEsol": 26.7, "LDA": 27.9}], "agreement": {"margin": 0.4, "all methods": {"on_each_member's_sign": {"agree": 3, "disagree": 0}, "on_each_pair's_order": {"agree": 2, "disagree": 1}}, "PBEsol against r²SCAN+rVV10": {"on_each_member's_sign": {"agree": 3, "disagree": 0}, "on_each_pair's_order": {"agree": 3, "disagree": 0}, "mean_difference": -1.9, "mean_absolute_difference_as_percent_of_the_mean_size": 7.4, "mean_absolute_difference_in_changes_between_members_as_percent_of_their_mean_size": 3.9}, "LDA against r²SCAN+rVV10": {"on_each_member's_sign": {"agree": 3, "disagree": 0}, "on_each_pair's_order": {"agree": 2, "disagree": 1}, "mean_difference": 0.467, "mean_absolute_difference_as_percent_of_the_mean_size": 3.9, "mean_absolute_difference_in_changes_between_members_as_percent_of_their_mean_size": 28.6}}}, {"quantity": "the permittivity between fields of ±1 MV/cm along the most polarisable axis", "methods_and_checks": [{"for": ["n = 0"], "about": "DFT in VASP at 0 K, in small ordered cells, from structures that the learned potential PET-MAD proposed. Each functional has its own relaxations. Of the checks against measurements that bear on such cells, r²SCAN+rVV10 passed none and missed 1, as the members' records say."}, {"for": ["n = 1 in 16 formula units, Ti₁₃PbTa₂O₃₂", "n = 1 in 8 formula units, Ti₅PbTa₂O₁₆"], "about": "DFT in VASP at 0 K, in small ordered cells, from structures that the learned potential PET-MAD proposed. Each functional has its own relaxations. Of the checks against measurements that bear on such cells, r²SCAN+rVV10 passed none and missed 1, as the members' records say. A doped cell is one arrangement in one shape of cell, either of which can decide the sign of a change."}], "members": [{"member": "n = 0", "r²SCAN+rVV10": 57.3, "PBEsol": 62.6, "LDA": 53.1}, {"member": "n = 1 in 16 formula units, Ti₁₃PbTa₂O₃₂", "note": "Its own record lists a doubt.", "r²SCAN+rVV10": 46.4, "PBEsol": 50.7, "LDA": 45.3}, {"member": "n = 1 in 8 formula units, Ti₅PbTa₂O₁₆", "note": "The anatase cell ends in another form in the LDA than in r²SCAN+rVV10 and PBEsol, so their values are for different structures, in which some distances differ by about 0.9 Å or more, even at one volume. Its own record lists a doubt.", "r²SCAN+rVV10": 39.4, "PBEsol": 43.0, "LDA": 47.5}], "agreement": {"margin": 1.6, "all methods": {"on_each_member's_sign": {"agree": 3, "disagree": 0}, "on_each_pair's_order": {"agree": 2, "disagree": 1}}, "PBEsol against r²SCAN+rVV10": {"on_each_member's_sign": {"agree": 3, "disagree": 0}, "on_each_pair's_order": {"agree": 3, "disagree": 0}, "mean_difference": 4.4, "mean_absolute_difference_as_percent_of_the_mean_size": 9.2, "mean_absolute_difference_in_changes_between_members_as_percent_of_their_mean_size": 9.5}, "LDA against r²SCAN+rVV10": {"on_each_member's_sign": {"agree": 3, "disagree": 0}, "on_each_pair's_order": {"agree": 2, "disagree": 1}, "mean_difference": 0.933, "mean_absolute_difference_as_percent_of_the_mean_size": 9.4, "mean_absolute_difference_in_changes_between_members_as_percent_of_their_mean_size": 68.7}}}, {"quantity": "the gap, in eV", "methods_and_checks": [{"for": ["n = 0"], "about": "DFT in VASP at 0 K, in small ordered cells, from structures that the learned potential PET-MAD proposed. Each functional has its own relaxations, but for the hybrids and any G₀W₀, which are on the r²SCAN+rVV10 structures. Of the checks against measurements that bear on such cells, HSE06 passed 1 and missed none, as the members' records say."}, {"for": ["n = 1 in 16 formula units, Ti₁₃PbTa₂O₃₂", "n = 1 in 8 formula units, Ti₅PbTa₂O₁₆"], "about": "DFT in VASP at 0 K, in small ordered cells, from structures that the learned potential PET-MAD proposed. Each functional has its own relaxations, but for the hybrids and any G₀W₀, which are on the r²SCAN+rVV10 structures. Of the checks against measurements that bear on such cells, HSE06 passed 1 and missed none, as the members' records say. A doped cell is one arrangement in one shape of cell, either of which can decide the sign of a change."}], "members": [{"member": "n = 0", "r²SCAN+rVV10": 2.55, "PBEsol": 2.14, "LDA": 2.11, "HSE06": 3.69, "dielectric-dependent hybrid": 3.5, "G₀W₀": 3.91}, {"member": "n = 1 in 16 formula units, Ti₁₃PbTa₂O₃₂", "note": "Its own record lists a doubt.", "r²SCAN+rVV10": 1.38, "PBEsol": 1.1, "LDA": 0.94, "HSE06": 2.22, "dielectric-dependent hybrid": 2.31}, {"member": "n = 1 in 8 formula units, Ti₅PbTa₂O₁₆", "note": "The anatase cell ends in another form in the LDA than in r²SCAN+rVV10 and PBEsol, so their values are for different structures, in which some distances differ by about 0.9 Å or more, even at one volume. Its own record lists a doubt.", "r²SCAN+rVV10": 1.89, "PBEsol": 1.54, "LDA": 1.4, "HSE06": 2.8, "dielectric-dependent hybrid": 2.91}], "agreement": {"margin": 0.02, "all methods": {"on_each_member's_sign": {"agree": 3, "disagree": 0}, "on_each_pair's_order": {"agree": 3, "disagree": 0}}, "PBEsol against r²SCAN+rVV10": {"on_each_member's_sign": {"agree": 3, "disagree": 0}, "on_each_pair's_order": {"agree": 3, "disagree": 0}, "mean_difference": -0.347, "mean_absolute_difference_as_percent_of_the_mean_size": 17.9, "mean_absolute_difference_in_changes_between_members_as_percent_of_their_mean_size": 11.1}, "LDA against r²SCAN+rVV10": {"on_each_member's_sign": {"agree": 3, "disagree": 0}, "on_each_pair's_order": {"agree": 3, "disagree": 0}, "mean_difference": -0.457, "mean_absolute_difference_as_percent_of_the_mean_size": 23.5, "mean_absolute_difference_in_changes_between_members_as_percent_of_their_mean_size": 4.3}, "HSE06 against r²SCAN+rVV10": {"on_each_member's_sign": {"agree": 3, "disagree": 0}, "on_each_pair's_order": {"agree": 3, "disagree": 0}, "mean_difference": 0.963, "mean_absolute_difference_as_percent_of_the_mean_size": 49.7, "mean_absolute_difference_in_changes_between_members_as_percent_of_their_mean_size": 25.6}, "dielectric-dependent hybrid against r²SCAN+rVV10": {"on_each_member's_sign": {"agree": 3, "disagree": 0}, "on_each_pair's_order": {"agree": 3, "disagree": 0}, "mean_difference": 0.967, "mean_absolute_difference_as_percent_of_the_mean_size": 49.8, "mean_absolute_difference_in_changes_between_members_as_percent_of_their_mean_size": 7.7}}}]}